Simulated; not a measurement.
{"formula": "Fe6RhPt5", "space_group": "Immm", "property": "plasma frequency and Fermi velocity", "method": {"name": "r²SCAN", "program": "The DFT code and BoltzTraP2 26.3.1", "known_error": "In our tests on 28 metals, its plasma frequencies missed the measured ones by 13% in the median and were mostly too high, most of all in the magnets Fe and FeSn, at 1.7 and 2.6 times the measured."}, "notes": ["BoltzTraP2 interpolated the bands from 11197 irreducible k-points. The sums over the Fermi surface are at 300 K, without spin–orbit coupling. The plasma frequency is Drude's, unscreened. All electrons are taken to have one mean free path λ, which isn't calculated. Correlations that make electrons heavier are left out.", "These are the figures of the magnetic order that is given, and can change much with that order.", "The remaining notes are on the crystal's structure and ground state.", "r²SCAN puts the magnetic metals Cr, Fe and Co too low in energy beside many of their compounds, so one that has been made can seem unstable, most of all where that element is among its competing phases.", "The magnetic orders were compared without spin–orbit coupling, which is strong on Rh, and can change which is lowest.", "r²SCAN can give a metal moments that are too large, or that the real one lacks, and can choose the wrong order."], "caution": "The crystal's structure or ground state is in some doubt; see the notes after the results.", "structure": {"cell": {"a": 3.887, "b": 7.321, "c": 11.652}, "sites": [["Fe", "4g", 0, 0.2453, 0], ["Fe", "8l", 0, 0.2524, 0.3346], ["Rh", "2b", 0, 0.5, 0.5], ["Pt", "2c", 0.5, 0.5, 0], ["Pt", "4i", 0, 0, 0.1679], ["Pt", "4j", 0.5, 0, 0.3345]], "relaxed_in": "r²SCAN", "starting_structure": "a calculated one from the Alexandria database"}, "values": {"plasma_frequency_eV": 6.09, "rms_fermi_velocity_1e5_m_per_s": 5.08, "resistivity_times_mean_free_path_1e-16_ohm_m2": 8.63, "lowest_plasma_frequency_eV": 5.92, "highest_plasma_frequency_eV": 6.23, "resistivity_times_mean_free_path_along_best_axis_1e-16_ohm_m2": 7.67, "resistivity_times_mean_free_path_along_worst_axis_1e-16_ohm_m2": 10.5, "spin_polarisation_of_current_percent": 42}, "ground_state": {"method": "r²SCAN", "program": "dft", "energy_above_hull_meV_per_atom": 16, "magnetic_order": "ferromagnetic", "kind_of_order_is_decided_in_this_method": false}, "notes_on_the_results": {"notes": ["The plasma frequency is 6.23 eV along a, 6.13 along c and 5.92 along b, with a root mean square of 6.09.", "The resistivity times λ is 7.67 × 10⁻¹⁶ Ω m² along a, 8.18 along c and 10.5 along b, with a harmonic mean of 8.63.", "The mean plasma frequency is 5.13 eV for the majority spin and 3.29 eV for the minority spin, which add in squares. In these sums the two spins have 0.14 and 0.62 states per eV and atom, with root-mean-square velocities of 9.85 and 3.05 × 10⁵ m/s. With one relaxation time, the current's spin polarisation is 42%, in favour of the majority spin.", "The remaining notes are on the crystal's structure and ground state.", "The magnetic order is undecided, since the lowest states are too close to rank with confidence."]}, "run_times": {"this_property": ["r²SCAN single point with band energies, 67 runs (12 atoms, 640 k-points, spin-polarised): from 30 s (bands at 316 k-points) to 55 s (bands at 160 k-points) on 16 vCPUs (AMD EPYC), summing to 46 min.", "BoltzTraP2, band interpolation and Boltzmann transport, 4 runs (12 atoms): from 28 s (17 bands, 78 irreducible k-points) to 51 s (18 bands, 1,319 irreducible k-points) on 4 vCPUs (Intel Xeon), summing to 2.8 min.", "BoltzTraP2, band interpolation and Boltzmann transport, 2 runs (12 atoms, 18 bands): 96 s (3,789 irreducible k-points) and 16 min (11,197 irreducible k-points) on 32 vCPUs (AMD EPYC).", "Together these used 22 vCPU-hours."]}}